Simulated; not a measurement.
{"formula": "SnSbBS4", "space_group": "P2_1", "property": "Seebeck coefficient against doping and temperature", "of": {"carriers": "holes"}, "method": {"name": "Boltzmann equation at a constant relaxation time, on HSE06's bands with spin–orbit coupling, as our own script fitted them to its levels and r²SCAN's", "program": "The DFT code and BoltzTraP2 26.3.1", "known_error": "In our only tests with gaps over 1 eV in r²SCAN, on three oxides and TiCoSb, whose gaps reach 2.2 eV, it fell short of all 14 measured coefficients, typically by a third."}, "notes": ["BoltzTraP2 interpolated the bands from 296 k-points that symmetry leaves distinct, and misses further points near the edges by about 2 meV.", "Each mass is that of one parabolic band with as many holes and the same conductivity or Seebeck coefficient.", "While one sign of carrier conducts, the coefficient depends on how the relaxation time changes with energy, and not on its length. The second set of values has scattering in proportion to the density of states, which in doped crystals missed measurements by more, nearly always falling short, and sometimes had the wrong sign.", "The highest power factor is sought among the dopings of 10¹⁷ to 10²¹ per cm³ that give the coefficient the carriers' own sign, and leave the Fermi level within 0.5 eV of the gap.", "Doping only moves the Fermi level in the static crystal's bands, which is crude at 10²¹ per cm³. Phonon drag and polarons are left out, and whether the crystal can be so doped or so heated isn't calculated.", "The remaining notes are on the crystal's structure and ground state.", "The gap in r²SCAN+rVV10 is typically 20 to 30% too narrow, by our tests."], "caution": "Some of these results are doubtful; see the notes after them.", "structure": {"cell": {"a": 5.976, "b": 6.22, "c": 9.264, "beta": 108.03}, "sites": [["Sn", "2a", 0.2311, 0, 0.4376], ["Sb", "2a", 0.1975, 0.9277, 0.8389], ["B", "2a", 0.3386, 0.4254, 0.8007], ["S", "2a", 0.0586, 0.4209, 0.8367], ["S", "2a", 0.0884, 0.411, 0.4205], ["S", "2a", 0.4872, 0.1786, 0.7814], ["S", "2a", 0.4945, 0.6712, 0.7931]], "relaxed_in": "r²SCAN+rVV10", "starting_structure": "a guess, made by putting other elements into another crystal's structure, and relaxing or resizing it with learned potentials"}, "values": {"net_doping_per_cm3": [1e+18, 1e+19, 1e+20, 1e+21], "seebeck_coefficient_microvolt_per_K": {"300 K": [594, 396, 202, 43], "600 K": [661, 463, 266, 80], "900 K": [697, 499, 301, 108]}, "seebeck_coefficient_with_scattering_by_density_of_states_microvolt_per_K": {"300 K": [561, 365, 184, 39], "600 K": [647, 448, 254, 69], "900 K": [682, 484, 286, 89]}, "seebeck_coefficient_by_axis_microvolt_per_K": {"best conducting": {"300 K": [597, 399, 204, 42], "600 K": [662, 464, 266, 80], "900 K": [697, 499, 301, 108]}, "second": {"300 K": [604, 406, 211, 46], "600 K": [669, 471, 273, 82], "900 K": [701, 502, 304, 105]}, "third": {"300 K": [533, 335, 144, 30], "600 K": [609, 412, 217, 70], "900 K": [670, 472, 278, 139]}}, "conductivity_over_relaxation_time_1e18_per_ohm_m_s": {"300 K": [0.018, 0.18, 1.8, 16], "600 K": [0.017, 0.17, 1.7, 16], "900 K": [0.016, 0.16, 1.6, 15]}, "conductivity_over_relaxation_time_by_axis_1e18_per_ohm_m_s": {"best conducting": {"300 K": [0.039, 0.39, 3.8, 34], "600 K": [0.037, 0.37, 3.6, 33], "900 K": [0.035, 0.35, 3.5, 32]}, "second": {"300 K": [0.012, 0.12, 1.2, 12], "600 K": [0.012, 0.12, 1.2, 12], "900 K": [0.012, 0.12, 1.2, 11]}, "third": {"300 K": [0.0038, 0.037, 0.3, 1.2], "600 K": [0.0022, 0.022, 0.2, 1.2], "900 K": [0.0017, 0.017, 0.16, 1.2]}}, "fermi_level_below_the_valence_band_top_eV": {"300 K": [-0.12, -0.06, 0.01, 0.17], "600 K": [-0.28, -0.16, -0.04, 0.17], "900 K": [-0.46, -0.29, -0.1, 0.16]}, "conductivity_mass_in_electron_masses": {"300 K": [1.5, 1.5, 1.6, 1.8], "600 K": [1.6, 1.6, 1.7, 1.8], "900 K": [1.7, 1.7, 1.8, 1.9]}, "seebeck_mass_in_electron_masses": {"300 K": [2.2, 2.2, 2.1, 1.4], "600 K": [1.8, 1.8, 1.8, 1.4], "900 K": [1.6, 1.6, 1.6, 1.3]}, "highest_power_factor_over_relaxation_time_1e10_W_per_m_K2_s": {"300 K": 7.7, "600 K": 15, "900 K": 21}, "doping_at_that_power_factor_per_cm3": {"300 K": 2e+20, "600 K": 3e+20, "900 K": 4e+20}, "seebeck_coefficient_at_that_power_factor_microvolt_per_K": {"300 K": 162, "600 K": 169, "900 K": 174}, "gap_of_these_bands_eV": 2.18}, "ground_state": {"method": "r²SCAN+rVV10", "program": "dft", "energy_above_hull_meV_per_atom": 0, "magnetic_order": "none"}, "notes_on_the_results": {"notes": ["The bands are r²SCAN's, corrected by a fit to HSE06's own levels at 37 k-points. Near the edges the fit misses a point that is left out of it by about 2 meV, on average.", "The bands have a gap of 2.18 eV, against a gap of 1.81 eV in r²SCAN with spin–orbit coupling.", "Within 0.3 eV of their top, the valence bands have maxima at a point near k = (0.47, 0, −0.23) (2 valleys). Here k is in the reciprocal axes of the conventional cell. Valleys with a barrier of under 15 meV between them count as one.", "The values without an axis are for grains of all orientations side by side. In so low a symmetry the axes are the conductivity's principal ones, which are found anew at each doping and temperature. It can conduct under 5% as well along the third as it does at best, so the coefficient there is of little use."]}, "run_times": {"this_property": ["r²SCAN single point, 2 runs (14 atoms): 10 s (30 k-points) and 31 s (120 k-points) on 4 vCPUs (AMD EPYC).", "r²SCAN single point with band energies (14 atoms, 30 k-points, bands at 101 k-points): 16 s on 16 vCPUs (AMD EPYC).", "r²SCAN single point with band energies, 2 runs (14 atoms, 30 k-points): 20 s (bands at 20 k-points) and 23 s (bands at 36 k-points) on 4 vCPUs (AMD EPYC).", "r²SCAN+SOC single point with band energies, 6 runs (14 atoms, 30 k-points): from 11 s (bands at 6 k-points) to 60 s (bands at 95 k-points) on 16 vCPUs, summing to 2.8 min.", "Gaussian-process model of a hybrid's correction to the bands, 3 runs: 1 to 2 s each on 4 vCPUs (AMD EPYC), summing to 5 s.", "HSE06+SOC single point with band energies, 2 runs (14 atoms, 12 k-points, light settings): 1.7 min (bands at 13 k-points) and 2.0 min (bands at 18 k-points) on 16 vCPUs (AMD EPYC).", "BoltzTraP2, band interpolation and Boltzmann transport (14 atoms, 20 bands, 296 irreducible k-points): 5 s on 4 vCPUs (AMD EPYC).", "BoltzTraP2, band interpolation and search for valleys (14 atoms, 20 bands, 296 irreducible k-points): 3 s on 4 vCPUs (AMD EPYC).", "Together these used 1.9 vCPU-hours."]}}